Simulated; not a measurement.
{"formula": "Cs3LaSm2Te6", "space_group": "C2/m", "property": "band gap", "method": {"name": "HSE06, without phonons or spin–orbit coupling, but for the values that name the coupling", "program": "our DFT code", "known_error": "In our tests on six semiconductors with 4f electrons in the core, HSE06's gap was narrower than the measured one, mostly an edge of absorption, by 0.35 eV on average and by up to 0.6."}, "notes": ["HSE06's band edges were sought on its k-mesh, at points where the ground state's bands lie at or near their edges, and where its own levels pointed to a narrower gap. So a place that symmetry doesn't fix is usually taken from those bands, and is only rough.", "Real 4f levels can lie within the gap, and absorb light below it.", "Coordinates of k are in the reciprocal axes of the conventional cell.", "The remaining notes are on the crystal's structure and ground state.", "Sm is calculated as trivalent, with its 4f electrons held in the core, so their moment and levels are left out. Its PAW file is pslibrary's, regenerated with an added f projector that was set by agreement with VASP.", "Sm's empty 4f level may really lie below the conduction band, and narrow the gap.", "The ground state's values with spin–orbit coupling are our DFT code's without it, plus the changes that VASP finds in r²SCAN, since our DFT code can't add it with our PAW files that hold 4f electrons in the core."], "caution": "The crystal's structure or ground state is in some doubt; see the notes after the results.", "values": {"band_gap_eV": 1.99, "gap_type": "indirect", "valence_top_at": "Γ", "conduction_bottom_at": "zone-boundary point k = (0, 1, 0)", "least_direct_gap_eV": 2.48, "least_direct_gap_at": "near k = (0.5, 0.33, −0.45)", "band_gap_with_spin_orbit_eV": 1.71, "least_direct_gap_with_spin_orbit_eV": 2.36}, "structure": {"cell": {"a": 8.006, "b": 13.867, "c": 9.261, "beta": 106.75}, "sites": [["Cs", "2a", 0, 0, 0], ["Cs", "4g", 0, 0.3356, 0], ["La", "2d", 0, 0.5, 0.5], ["Sm", "4h", 0, 0.1669, 0.5], ["Te", "4i", 0.2246, 0, 0.6953], ["Te", "8j", 0.2358, 0.3298, 0.6965]], "relaxed_in": "r²SCAN+rVV10", "starting_structure": "a calculated one from the Alexandria database"}, "ground_state": {"method": "r²SCAN+rVV10", "program": "our DFT code", "energy_above_hull_meV_per_atom": 1, "band_gap_eV": 1.64, "band_gap_with_spin_orbit_eV": 1.36, "magnetic_order_without_4f_moments": "none"}, "notes_on_the_results": {"notes": ["The gap with spin–orbit coupling is HSE06's, less the 0.28 eV that the coupling takes from the gap in VASP's r²SCAN on this structure. That is only an estimate, and may be too wide, since VASP's band edges weren't searched for. The least direct gap with it is estimated in the same way. The coupling can't be added in our DFT code, since our PAW files with 4f electrons in the core are only scalar-relativistic.", "The remaining notes are on the crystal's structure and ground state.", "The ground state's band edges weren't searched for again with spin–orbit coupling, so its gap with that may be too wide."]}, "run_times": {"this_property": ["Our DFT code, HSE06 single point with band energies (12 atoms, 3×3×3 k-mesh, bands at 7 k-points): 3.3 min on 16 vCPUs (AMD EPYC)."]}}